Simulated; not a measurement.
{"formula": "YOCl", "space_group": "R-3m", "property": "refractive index and optical absorption", "method": {"name": "r²SCAN+rVV10 by independent particles, moved to HSE06's gap, without excitons, local fields, phonons or spin–orbit coupling", "program": "dft", "known_error": "In our tests on 54 crystals with direct gaps over 1.2 eV, it missed the refractive index measured below the gap by 3% on average, while Abbe numbers were about a quarter too high, and absorption near the edge was often only half the measured."}, "notes": ["Local fields would lower the index and the absorption most for light polarised perpendicular to its layers. In our tests on four layered semiconductors, that index less the one within the layers was 0.2 to 0.6 too high, so a large birefringence may be half the real one, and a small one many times too small or of the wrong sign.", "Coordinates of k are in the reciprocal axes of the conventional cell.", "The remaining notes are on the crystal's structure and ground state.", "The gap in r²SCAN+rVV10 is typically 20 to 30% too narrow, by our tests."], "structure": {"cell": {"a": 3.782, "c": 27.903}, "sites": [["Y", "6c", 0, 0, 0.2178], ["O", "6c", 0, 0, 0.1364], ["Cl", "6c", 0, 0, 0.387]], "relaxed_in": "r²SCAN+rVV10", "starting_structure": "a calculated one from the Materials Project"}, "values": {"refractive_index_at_long_wavelengths": 1.84, "electronic_permittivity": 3.39, "refractive_index_at_589_nm": 1.87, "refractive_index_at_589_nm_by_polarisation": {"across c": 1.87, "along c": 1.85}, "birefringence_at_long_wavelengths": 0.022, "birefringence_at_589_nm": 0.024, "abbe_number": 49, "onset_of_direct_absorption_at_1_per_μm_eV": 6.63, "onset_above_band_gap_eV": 0.84, "onset_of_direct_absorption_at_10_per_μm_eV": 6.91, "direct_absorption_at_589_nm_per_μm": 0, "efficiency_of_an_ideal_solar_cell_0.5_μm_thick_by_direct_absorption_percent": 0.0}, "ground_state": {"method": "r²SCAN+rVV10", "program": "dft", "energy_above_hull_meV_per_atom": 0, "magnetic_order": "none"}, "notes_on_the_results": {"notes": ["Every transition is moved up by 1.11 eV, which makes the least direct gap 6.29 eV, as in HSE06. The band gap in HSE06 is 5.79 eV, and without phonons nothing is absorbed between the two.", "The transition across r²SCAN+rVV10's least direct gap, at a point near k = (0.33, 0.33, 0), is weak: its Kane energy 2|p|²/m is 0.03 eV, as a mean over polarisations (0.00 across c and 0.09 along c). The first transition at that point whose mean Kane energy is 1 eV or more lies 2.35 eV higher.", "Direct absorption that is under 1 per μm, but can still matter in a thick piece, begins at the least direct gap of 6.29 eV.", "Some polarisation reaches 1 per μm at 6.57 eV, and at 6.73 eV all of them do, a spread of 0.15 eV. By axis, it is first reached at 6.73 eV across c and 6.57 eV along c.", "Up to 13 eV, the mean ε₂, smoothed, has peaks of 5.1 at 8.7 eV, 9.5 at 10.7 eV and 2.9 at 12.2 eV.", "The onsets share the error of HSE06's gap. In our tests on crystals other than halides to which it gave 4 to 6 eV, HSE06 missed 14 measured band gaps by 0.4 eV on average, nearly always too narrow, and 28 edges of absorption by as much, either way."]}, "run_times": {"this_property": ["HSE06 single point with band energies (6 atoms, 50 k-points, bands at 4 k-points): 10 s on 16 vCPUs (AMD EPYC).", "r²SCAN+rVV10 single point with independent-particle optics, 2 runs (6 atoms, 169 k-points): 10 s (1 k-point for the optics, 24 empty bands) and 4.7 min (34 empty bands) on 4 vCPUs (AMD EPYC).", "Together these used 22 vCPU-minutes."]}}